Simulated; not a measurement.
{"series": "Responses to fields and strains: HfO2 with 2 Ce on cation sites, in a cell of 32 formula units, as a (111) film", "what_changes": "the strain", "about": "These values are gathered from the members' own records, and the series may have further members that aren't given here. A pair of members is compared in the methods that have both. The methods disagree on it if two put it in opposite orders, each by more than any stated margin, and it's otherwise too close to tell if one is within that margin. Signs are counted likewise. A percentage is null where the mean size is within the margin. Agreement between methods doesn't show that they're right.", "quantities": [{"quantity": "the polar phase's static permittivity normal to the film", "methods_and_checks": ["DFT, for one domain at 0 K, from structures that the learned potential PET-MAD proposed. Each functional has its own relaxations. Against measurements, the static permittivity of stress-free cells in r²SCAN+rVV10 had errors of −31 to +145% (8 values) in HfO2 and its alloys and −11 to +27% (6 values) in ZrO2 and its alloys."]}, {"quantity": "the polar phase's e33, in C/m²", "methods_and_checks": ["DFT, for one domain at 0 K, from structures that the learned potential PET-MAD proposed. Each functional has its own relaxations. Signs are for an axis along the polarisation, as counted from the fluorite structure. This quantity wasn't checked against measurements in HfO2 or ZrO2."], "agreement": {"margin": 0.015, "all methods": {"on_each_pair's_order": {"agree": 14, "disagree": 6, "too_close_to_tell": 1}}, "r²SCAN against r²SCAN+rVV10": {"on_each_pair's_order": {"agree": 17, "disagree": 2, "too_close_to_tell": 2}, "mean_difference": 0.00143, "mean_absolute_difference_as_percent_of_the_mean_size": 15.0}, "PBEsol against r²SCAN+rVV10": {"on_each_pair's_order": {"agree": 20, "disagree": 0, "too_close_to_tell": 1}, "mean_difference": 0.0786, "mean_absolute_difference_as_percent_of_the_mean_size": 4.7}, "LDA against r²SCAN+rVV10": {"on_each_pair's_order": {"agree": 17, "disagree": 3, "too_close_to_tell": 1}, "mean_difference": -0.0171, "mean_absolute_difference_as_percent_of_the_mean_size": 7.5}}}, {"quantity": "the polar phase's d33 with its plane clamped, in pm/V", "methods_and_checks": ["DFT, for one domain at 0 K, from structures that the learned potential PET-MAD proposed. Each functional has its own relaxations. Signs are for an axis along the polarisation, as counted from the fluorite structure. This quantity wasn't checked against measurements in HfO2 or ZrO2."], "agreement": {"margin": 0.05, "all methods": {"on_each_pair's_order": {"agree": 21, "disagree": 0}}, "r²SCAN against r²SCAN+rVV10": {"on_each_pair's_order": {"agree": 21, "disagree": 0}, "mean_difference": -0.4, "mean_absolute_difference_as_percent_of_the_mean_size": 17.3}, "PBEsol against r²SCAN+rVV10": {"on_each_pair's_order": {"agree": 21, "disagree": 0}, "mean_difference": 0.0943, "mean_absolute_difference_as_percent_of_the_mean_size": 6.4}, "LDA against r²SCAN+rVV10": {"on_each_pair's_order": {"agree": 21, "disagree": 0}, "mean_difference": 0.534, "mean_absolute_difference_as_percent_of_the_mean_size": 23.1}}}, {"quantity": "the tetragonal phase's static permittivity normal to the film, with its fourfold axis at about 55° to the film's normal", "methods_and_checks": ["DFT, for one domain at 0 K, from structures that the learned potential PET-MAD proposed. Each functional has its own relaxations. Against measurements, the static permittivity of stress-free cells in r²SCAN+rVV10 had errors of −31 to +145% (8 values) in HfO2 and its alloys and −11 to +27% (6 values) in ZrO2 and its alloys."], "agreement": {"margin": 0.6, "all methods": {"on_each_pair's_order": {"agree": 21, "disagree": 0}}, "LDA against r²SCAN+rVV10": {"on_each_pair's_order": {"agree": 21, "disagree": 0}, "mean_difference": -3.41, "mean_absolute_difference_as_percent_of_the_mean_size": 18.7}, "r²SCAN against r²SCAN+rVV10": {"on_each_pair's_order": {"agree": 15, "disagree": 0}, "mean_difference": 6.12, "mean_absolute_difference_as_percent_of_the_mean_size": 34.7}, "PBEsol against r²SCAN+rVV10": {"on_each_pair's_order": {"agree": 15, "disagree": 0}, "mean_difference": -1.1, "mean_absolute_difference_as_percent_of_the_mean_size": 7.5}}}, {"quantity": "the monoclinic phase's static permittivity normal to the film, with its long axis (when stress-free) at about 55° to the film's normal, its twofold axis at about 55° to the film's normal and the normal within its acute angle"}, {"quantity": "the monoclinic phase's static permittivity normal to the film, with its long axis (when stress-free) at about 55° to the film's normal, its twofold axis at about 55° to the film's normal and the normal within its obtuse angle"}]}